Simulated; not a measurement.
{"formula": "MgCdTe2", "space_group": "Pmn2_1", "property": "relaxed structure and formation energy", "method": {"name": "r²SCAN+rVV10", "program": "dft", "known_error": "On compounds with a large volume per atom in our tests, it missed measured formation enthalpies by 0.06 eV per atom and volumes by 1.7% on average. Its competing phases and elements may have used any of our builds. Put on one zero, their energies agreed within 0.13 meV per atom in nine of ten, but about one magnetic run in fifty ended in another state."}, "notes": ["A learned potential took the relaxation's first steps, and DFT finished it. No distortion of lower symmetry was looked for, except any that an order of spins or orbitals brings, so the crystal may be unstable against one.", "The values with spin–orbit coupling rest on a further run, with no atom moved. All the others leave it out.", "The hull is built from a list of measured and predicted phases of these elements, in the same method. Most of those were relaxed by a learned potential and then loosely by DFT, which in a few left the potential's cell as it was.", "A label such as Te1 counts that element's sites, in the structure's order.", "The formation energy is relative to hcp Mg, hcp Cd and trigonal Te.", "The gap in r²SCAN+rVV10 is typically 20 to 30% too narrow, by our tests.", "With spin–orbit coupling a gap in r²SCAN+rVV10 is usually too narrow, so it needn't be nearer the real one than the gap without."], "values": {"formation_energy_eV_per_atom": -0.77, "energy_above_hull_meV_per_atom": 3, "cohesive_energy_eV_per_atom": 2.81, "band_gap_eV": 2.01, "gap_is_direct": true, "least_direct_gap_eV": 2.01, "density_g_per_cm3": 4.79, "volume_Å3_per_atom": 34.0, "magnetic_order": "none", "formation_energy_with_spin_orbit_eV_per_atom": -0.761, "band_gap_with_spin_orbit_eV": 1.79, "least_direct_gap_with_spin_orbit_eV": 1.79, "dimensions_of_bonding": 3, "is_polar": true, "nearest_neighbours_Å": {"Mg–Te": 2.78, "Cd–Te": 2.82}, "neighbours": {"Mg": "4 Te (1 at 2.78 and 3 at 2.79 Å) [MgTe₄ tetrahedron]", "Cd": "4 Te (2 at 2.82 and 2 at 2.83 Å) [CdTe₄ tetrahedron]", "Te1": "3 Mg at 2.79 Å and 1 Cd at 2.83 Å", "Te2": "1 Mg at 2.78 Å and 3 Cd (2 at 2.82 and 1 at 2.83 Å)"}, "lowest_mixture_of_other_formulas": [{"formula": "CdTe", "space_group": "F-43m", "share_of_atoms": 0.5, "formation_energy_eV_per_atom": -0.517, "structure_is_from": "the Materials Project"}, {"formula": "MgTe", "space_group": "P6_3mc", "share_of_atoms": 0.5, "formation_energy_eV_per_atom": -1.029, "structure_is_from": "the Materials Project"}], "energy_above_that_mixture_meV_per_atom": 3}, "structure": {"cell": {"a": 4.587, "b": 7.908, "c": 7.498}, "sites": [["Mg", "2a", 0, 0.0815, 0], ["Cd", "2a", 0, 0.4142, 0.4996], ["Te", "2a", 0, 0.0777, 0.372], ["Te", "2a", 0, 0.4134, 0.8768]], "relaxed_in": "r²SCAN+rVV10", "before_relaxation": {"source": "a calculated one from the Alexandria database", "space_group": "Pmn2_1", "cell": {"a": 4.639, "b": 8.023, "c": 7.595}, "sites": [["Mg", "2a", 0, 0.0813, 0], ["Cd", "2a", 0, 0.414, 0.4984], ["Te", "2a", 0, 0.0774, 0.3716], ["Te", "2a", 0, 0.4122, 0.8761]]}}, "notes_on_the_results": {"notes": ["Through its 4 Te, Mg shares corners with 6 Mg (Mg–Te–Mg 110 to 111°) and 6 Cd. Through its 4 Te, Cd shares corners with 6 Mg and 6 Cd (Cd–Te–Cd 109°).", "Another structure of this formula, one from the Materials Project in space group R3m, lies 1 meV per atom below the crystal, which counts as a tie, and has nearly the same volume.", "No moments survive from a start with parallel spins.", "The band gap is direct, at Γ."]}, "run_times": {"relaxation_and_ground_state": ["The learned potential PET-MAD, first guess at the structure, which DFT may not use (8 atoms): 10 s on 4 vCPUs (Intel Xeon).", "r²SCAN+rVV10 single point, 3 runs (8 atoms): from 7 s (24 k-points) to 18 s (144 k-points) on 4 vCPUs (AMD EPYC), summing to 39 s.", "r²SCAN+rVV10 relaxation (8 atoms, 45 k-points, 4 steps): 15 s on 4 vCPUs (AMD EPYC).", "r²SCAN+rVV10 single point with band energies, 2 runs (8 atoms, 45 k-points): 9 s (bands at 4 k-points) and 19 s (bands at 48 k-points) on 4 vCPUs (AMD EPYC).", "r²SCAN+rVV10+SOC single point with band energies, 2 runs (8 atoms, 24 k-points): 13 s (bands at 10 k-points) and 13 s (with a search for the band edges over many further k-points) on 16 vCPUs (AMD EPYC).", "Together these used 13 vCPU-minutes."]}}